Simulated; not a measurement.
{"formula": "SrRh2O6", "space_group": "P-31m", "property": "surface energy and band edges", "of": {"face": "(1 0 -1 0)", "termination": "half a plane of SrO2, with Rh at 1.49 Å beneath it as cut"}, "method": {"name": "r²SCAN on a slab, with HSE06 for the band edges that are marked so", "program": "dft", "known_error": "Magnets with a gap are untested, and on ten faces of other crystals ionisation energies were on average 0.8 eV too low in r²SCAN and 0.4 eV off in HSE06, and up to 1.7 and 1.1 too low."}, "notes": ["The band edges given are the crystal's own.", "The surface stress is rough: in our test on one face of a metal, it went from 0.8 to 1.9 N/m with the mesh and the thickness.", "The moments are sizes, for each element's outermost atoms, however deep those lie. Each is within a sphere whose radius is about 0.4 of its atom's shortest bond, so a change in that bond at the face changes the value by that alone.", "The cut leaves half of one plane on each side, and a face that ends in a whole plane can have very different values.", "The cut breaks 7.3 Rh–O (1.95 Å) and 7.3 Sr–O (2.52 Å) bonds per nm², for the two new faces together.", "The slab's atoms weren't shaken in DFT, so any distortion that orders the orbitals at the face may have been missed. In our tests with a U on six faces whose ions have a choice of orbitals, shaking lowered two surface energies, by 12 and 23%.", "The slab is bare and stoichiometric. A learned potential (PET-OMat) chose its cut and starting positions, from which r²SCAN relaxed it, with its middle held. A reconstruction may have been missed.", "The remaining notes are on the crystal's structure and ground state.", "r²SCAN can choose the wrong magnetic order, or give one to a crystal that really has none."], "caution": "Some of these results are doubtful; see the notes after them.", "structure": {"cell": {"a": 5.172, "c": 5.357}, "sites": [["Sr", "1a", 0, 0, 0], ["Rh", "2d", "1/3", "2/3", 0.5], ["O", "6k", 0.3725, 0, 0.3021]], "relaxed_in": "r²SCAN", "starting_structure": "a calculated one from the Alexandria database", "slab": {"atoms": 108, "thickness_A": 27.3, "surface_cell": {"a": 5.1, "b": 10.71, "gamma": 89.3}}}, "values": {"surface_energy_J_per_m2": 1.11, "ionisation_energy_eV": 5.11, "electron_affinity_eV": 4.88, "ionisation_energy_hse06_eV": 5.76, "electron_affinity_hse06_eV": 4.68, "work_function_eV": 5.01, "gap_at_face_eV": 0.0, "tensile_surface_stress_averaged_over_directions_N_per_m": -1.0, "outer_atoms_move_out_from_slab_middle_A": {"Sr": -0.48, "O": -0.08}, "moment_within_spheres_of_topmost_atoms_μB": {"Rh": 0.64}, "their_moment_within_spheres_in_the_crystal_μB": {"Rh": 0.78}}, "ground_state": {"method": "r²SCAN", "program": "dft", "energy_above_hull_meV_per_atom": 34, "magnetic_order": "antiferromagnetic", "kind_of_order_is_decided_in_this_method": false}, "notes_on_the_results": {"notes": ["A thinner slab gives 1.19 J/m² at the end of its relaxation, but 1.15 in its final run, which may be in another state of its spins or orbitals.", "The slab was started in the crystal's magnetic order, and no other was tried, but the spins of some Rh atoms near a face turned over.", "The slab has no gap. That may be because its faces have states of their own, but also because its d or f electrons have filled other orbitals than in the crystal, so all its values are doubtful.", "HSE06 was run on a mesh that is coarse for a slab with no gap, so its band edges are less sure.", "The remaining notes are on the crystal's structure and ground state.", "The magnetic order is undecided, since the states that were compared may fill their orbitals differently.", "In its magnetic order, a distortion strains the crystal by up to 1.6% and shifts atoms by up to 0.04 Å, which is averaged out in the structure that is given.", "Without a U, the gap in r²SCAN of a compound with moments on an open d shell can be several times too narrow.", "The ground state leaves out spin–orbit coupling, which is strong on Rh, and can change or remove the moments, and with them the order and any gap."]}, "run_times": {"this_property": ["The learned potential PET-OMat, first guess at the structure, which DFT may not use (18 atoms): 10 s on 4 vCPUs (AMD EPYC).", "The learned potential PET-OMat, screening and relaxations of candidate slabs, 4 runs: from 2.5 min (at most 96 atoms, 1 face) to 6.7 min (at most 96 atoms, 11 faces) on 16 vCPUs, summing to 16 min.", "r²SCAN relaxation in a fixed cell, 7 runs (spin-polarised, cell with vacuum): from 50 s (36 atoms, 15 k-points, 7 steps) to 18 min (108 atoms, 32 k-points, 6 steps) on 16 vCPUs, summing to 61 min.", "r²SCAN single point, 13 runs (spin-polarised): from 14 s (36 atoms, 72 k-points) to 7.7 min (108 atoms, 66 k-points, cell with vacuum) on 16 vCPUs, summing to 21 min.", "r²SCAN single point with band energies, 3 runs (spin-polarised): from 16 s (18 atoms, 72 k-points, bands at 1 k-point) to 3.4 min (108 atoms, 12 k-points, bands at 17 k-points, cell with vacuum) on 16 vCPUs, summing to 6.0 min.", "r²SCAN single point with band energies (18 atoms, 32 k-points, bands at 1 k-point, spin-polarised): 27 s on 4 vCPUs (Intel Xeon).", "HSE06 single point with band energies (18 atoms, 32 k-points, bands at 6 k-points, spin-polarised): 48 s on 16 vCPUs (AMD EPYC).", "HSE06 single point, 3 runs (spin-polarised, cell with vacuum): from 2.9 min (36 atoms, 8 k-points) to 11 min (72 atoms, 8 k-points) on 16 vCPUs (AMD EPYC), summing to 21 min.", "Together these used 34 vCPU-hours.", "These runs were for 3 cuts of its faces together."]}}